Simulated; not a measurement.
{"formula": "VOF", "space_group": "Pnma", "property": "a calculation that gave no result", "of": {"calculation": "magnetocrystalline anisotropy", "settings": {"functional": "r2SCAN", "self-consistent": false}}, "method": {"name": "magnetocrystalline anisotropy, for the crystal as relaxed in r²SCAN+U (U = 1 eV on V)", "program": "dft"}, "notes": ["The remaining notes are on the crystal's structure and ground state.", "In our tests on oxides, the gap in r²SCAN with a U missed measured ones by 0.5 eV on average, and was about as often too wide as too narrow.", "r²SCAN+U can choose the wrong magnetic order, or give one to a crystal that really has none."], "caution": "The crystal's structure or ground state is in some doubt; see the notes after the results.", "structure": {"cell": {"a": 9.849, "b": 3.252, "c": 3.712}, "sites": [["V", "4c", 0.101, 0.25, 0.2357], ["O", "4c", 0.0212, 0.25, 0.7433], ["F", "4c", 0.2775, 0.25, 0.5616]], "relaxed_in": "r²SCAN+U (U = 1 eV on V)", "starting_structure": "a calculated one from the Materials Project"}, "ground_state": {"method": "r²SCAN+U", "program": "dft", "energy_above_hull_meV_per_atom": 35, "magnetic_order": "ferromagnetic", "kind_of_order_is_decided_in_this_method": false}, "notes_on_the_results": {"notes": ["The anisotropy is not settled, since the spins' response to spin–orbit coupling comes out unstable. An unstable response may be the method's fault, or the calculated collinear order may be no minimum.", "The remaining notes are on the crystal's structure and ground state.", "The crystal lies 35 meV per atom above another structure of this formula, one from our own calculations in space group Pmn2_1.", "The magnetic order is undecided, since the lowest states are too close to rank with confidence.", "The gap depends on the order: in r²SCAN+U and on the same k-points, another state, with opposed spins and no net moment, has a gap that is 0.08 eV wider."]}, "run_times": {"this_calculation": ["r²SCAN single point with force-theorem magnetic anisotropy, stopped by an error, 3 runs (12 atoms, 72 k-points, spin-polarised): 16 to 17 s each on 16 vCPUs, summing to 50 s."]}}